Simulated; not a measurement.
{"formula": "Sr12Ga6Sn", "space_group": "Im-3", "property": "electric field gradients and quadrupole couplings", "method": {"name": "r²SCAN", "program": "dft", "known_error": "In our tests on 74 crystals, none a known magnet or with a U, 83 quadrupole couplings lay typically 10% from the measured ones, but small ones can be far off, and in four salts with nearly degenerate d orbitals Fe's Mössbauer splittings were mostly 1.6 to 3 times too large."}, "notes": ["The gradients are for atoms at rest. Vzz is the tensor's principal value of largest size. A coupling is the size of eQVzz/h, for the isotope's tabulated quadrupole moment Q (Stone, IAEA, INDC(NDS)-0833, 2021).", "Spin–orbit coupling is left out, which can move the gradients at and beside Sn. In our tests it moved some heavy elements' by next to nothing, and Bi's in Bi₂Se₃ by over half.", "The gradients are those of the magnetic state, whose order, uneven filling of the orbitals or slight distortion can give a site a gradient or an asymmetry that the structure's symmetry forbids. Where it makes a site's atoms differ, the largest is given. An NQR line leaves out the hyperfine field of that order, which would split it."], "caution": "Some of these results are doubtful; see the notes after them.", "values": {"sites": {"Sr": {"Vzz_1e21_V_per_m2": 3.79, "asymmetry": 0.57, "isotope": "87Sr", "quadrupole_coupling_size_MHz": 28.0, "highest_NQR_line_MHz": 4.53}, "Ga": {"Vzz_1e21_V_per_m2": 5.52, "asymmetry": 0.32, "Vzz_axis": "along ⟨100⟩", "isotope": "69Ga", "quadrupole_coupling_size_MHz": 22.8, "highest_NQR_line_MHz": 11.6}, "Sn": {"Vzz_1e21_V_per_m2": 0.0}}}, "structure": {"cell": {"a": 11.163}, "sites": [["Sr", "24g", 0, 0.1856, 0.2969], ["Ga", "12e", 0.1125, 0, 0.5], ["Sn", "2a", 0, 0, 0]], "relaxed_in": "r²SCAN", "starting_structure": "a calculated one from the Alexandria database"}, "ground_state": {"method": "r²SCAN", "program": "dft", "energy_above_hull_meV_per_atom": 79, "magnetic_order": "ferromagnetic"}, "notes_on_the_results": {"notes": ["By Löwdin's projections, Ga's p orbital along the axis of Vzz holds 0.72 electrons, and the two across it 0.84 each on average. These counts move charge from anions to cations, so they compare only between sites with like neighbours, and to about 0.03 electron. In our tests an imbalance of under 0.2 electron followed the gradient poorly.", "At Sr, a coarser mesh of k-points may change the gradient by up to a quarter, or by 0.04 × 10²¹ V/m² where it is small.", "The remaining notes are on the crystal's structure and ground state.", "DFT often gives a metal weak moments that the real one lacks, so this one's may not be real."]}, "run_times": {"this_property": ["r²SCAN single point with electric field gradients, 2 runs (19 atoms, spin-polarised): 58 s (5×5×5 k-mesh) and 87 s (256 k-points) on 16 vCPUs (Intel Xeon).", "r²SCAN single point (19 atoms, 5×5×5 k-mesh, spin-polarised): 50 s on 16 vCPUs (Intel Xeon).", "Together these used 52 vCPU-minutes."]}}